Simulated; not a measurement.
{"formula": "Hf2V4Fe3C3", "space_group": "C2/c", "property": "relaxed structure and formation energy", "method": {"name": "r²SCAN", "program": "dft", "known_error": "On magnetic metals in our tests, it missed measured formation enthalpies by 0.08 eV per atom and volumes by 2% on average. Its competing phases and elements may have used any of our builds. Put on one zero, their energies agreed within 0.13 meV per atom in nine of ten, but about one magnetic run in fifty ended in another state."}, "notes": ["A learned potential took the relaxation's first steps, and DFT finished it. No distortion of lower symmetry was looked for, except any that an order of spins or orbitals brings, so the crystal may be unstable against one.", "The values with spin–orbit coupling rest on a further run, with no atom moved and the spins started along c. All the others leave it out.", "The hull is built from a list of measured and predicted phases of these elements, in the same method. Most of those were relaxed by a learned potential and then loosely by DFT, which in a few left the potential's cell as it was.", "In our tests the cohesive energies of 22 transition metals missed by 0.4 eV per atom on average, and a compound carries its elements' errors in proportion.", "The states at the Fermi level are averaged over about 0.1 eV.", "A label such as V1 counts that element's sites, in the structure's order.", "Our list of phases has no other structure of this formula, so none was compared.", "r²SCAN puts the magnetic metals Cr, Fe and Co too low in energy beside many of their compounds, so one that has been made can seem unstable, most of all where that element is among its competing phases. In our tests, the formation energies of CoSb, Co₂P, Zr₂Co, HfCo₂, FeGe, FeSi and Cr₃Si lay about 0.1 to 0.2 eV per atom above measured ones, but those of Pt's alloys with Cr or Fe (CrPt₃, FePt, FePt₃ and Fe₃Pt) lay about as far below.", "r²SCAN can give a metal moments that are too large, or that the real one lacks, and can choose the wrong order."], "structure": {"cell": {"a": 8.877, "b": 5.121, "c": 13.171, "beta": 103.18}, "sites": [["Hf", "8f", 0.042, 0.0821, 0.8807], ["V", "8f", 0.1102, 0.4101, 0.0821], ["V", "8f", 0.226, 0.4188, 0.4179], ["Fe", "4e", 0, 0.4227, 0.25], ["Fe", "8f", 0.2465, 0.1621, 0.2501], ["C", "4c", 0.25, 0.25, 0], ["C", "8f", 0.0847, 0.2539, 0.5]], "relaxed_in": "r²SCAN", "before_relaxation": {"source": "a calculated one from the Open Quantum Materials Database", "space_group": "C2/c", "cell": {"a": 8.91, "b": 5.106, "c": 12.793, "beta": 103.6}, "sites": [["Hf", "8f", 0.0414, 0.0827, 0.8788], ["V", "8f", 0.1118, 0.4113, 0.0869], ["V", "8f", 0.2238, 0.4185, 0.4133], ["Fe", "4e", 0, 0.4179, 0.25], ["Fe", "8f", 0.2492, 0.1633, 0.2501], ["C", "4c", 0.25, 0.25, 0], ["C", "8f", 0.0844, 0.2529, 0.4999]]}}, "values": {"formation_energy_eV_per_atom": -0.498, "energy_above_hull_meV_per_atom": 57, "cohesive_energy_eV_per_atom": 6.19, "band_gap_eV": 0.0, "states_at_fermi_level_per_eV_per_atom": 0.55, "unenhanced_sommerfeld_coefficient_mJ_per_K2_per_mol_of_atoms": 1.29, "density_g_per_cm3": 8.71, "volume_Å3_per_atom": 12.15, "magnetic_order": "antiferromagnetic", "kind_of_order_is_decided_in_this_method": true, "net_moment_μB_per_formula_unit": 0.0, "formation_energy_with_spin_orbit_eV_per_atom": -0.499, "band_gap_with_spin_orbit_eV": 0.0, "states_at_fermi_level_with_spin_orbit_per_eV_per_atom": 0.55, "dimensions_of_bonding": 3, "is_polar": false, "nearest_neighbours_Å": {"V–C": 1.99, "Hf–C": 2.3, "Fe–Fe": 2.56}, "neighbours": {"Hf": "3 C at 2.30 Å, 8 V at 2.95 to 3.08 Å, 6 Fe at 3.01 to 3.11 Å and 2 Hf at 3.35 and 3.49 Å", "V1 and V2": "3 C at 1.99 to 2.02 Å, 3 Fe at 2.60 to 2.63 Å, 5 V at 2.72 to 2.98 Å and 4 Hf at 2.95 to 3.08 Å", "Fe1 and Fe2": "4 Fe at 2.56 Å, 4 V at 2.60 to 2.63 Å and 4 Hf at 3.01 to 3.11 Å", "C1 and C2": "4 V at 1.99 to 2.02 Å and 2 Hf at 2.30 Å [CV₄Hf₂ octahedron, angles 86 to 99°]"}, "lowest_mixture_of_other_formulas": [{"formula": "VFe2", "space_group": "I4/mmm", "share_of_atoms": 0.375, "formation_energy_eV_per_atom": -0.127, "structure_is_by_analogy": true}, {"formula": "V2C", "space_group": "Pnma", "share_of_atoms": 0.312, "formation_energy_eV_per_atom": -0.572, "structure_is_by_analogy": true}, {"formula": "Hf10C9", "space_group": "C2/c", "share_of_atoms": 0.198, "formation_energy_eV_per_atom": -1.059, "structure_is_by_analogy": true}, {"formula": "Hf6C5", "space_group": "C2/m", "share_of_atoms": 0.115, "formation_energy_eV_per_atom": -1.04, "structure_is_from": "Alexandria"}], "energy_above_that_mixture_meV_per_atom": 57}, "notes_on_the_results": {"notes": ["Through its 3 C, Hf shares edges with 1 Hf and 2 V, and corners with 1 Hf (Hf–C–Hf 180°) and 8 V. Through its 3 C, each V shares edges with 1 Hf and 2 V, and corners with 4 Hf and 5 V (V–C–V 93 to 180°). That count leaves out Fe.", "The formation energy is relative to hcp Hf, bcc V, ferromagnetic bcc Fe and graphite.", "The V₂C in the mixture lies 9 meV per atom below a measured form, which is in space group Pbcn (COD 1533881)."]}, "run_times": {"relaxation_and_ground_state": ["The learned potential PET-OMat, first guess at the structure, which DFT may not use (24 atoms): 7 s on 4 vCPUs (Intel Xeon).", "r²SCAN single point (24 atoms, 36 k-points, spin-polarised): 52 s on 4 vCPUs (Intel Xeon).", "r²SCAN single point, 25 runs: from 22 s (24 atoms, 192 k-points, light settings) to 3.5 min (48 atoms, 96 k-points, spin-polarised, light settings) on 16 vCPUs, summing to 39 min.", "r²SCAN relaxation, 3 runs (24 atoms, 144 k-points, spin-polarised): from 55 s (4 steps) to 1.9 min (6 steps) on 16 vCPUs, summing to 3.8 min.", "r²SCAN single point with band energies (24 atoms, 300 k-points, bands at 234 k-points, spin-polarised): 3.7 min on 16 vCPUs (Intel Xeon).", "r²SCAN single point with density of states (24 atoms, 72 k-points, 576-point k-mesh for the density of states, spin-polarised): 1.9 min on 16 vCPUs (Intel Xeon).", "r²SCAN+SOC single point with density of states (24 atoms, 72 k-points, 576-point k-mesh for the density of states): 6.2 min on 16 vCPUs (Intel Xeon).", "Together these used 15 vCPU-hours."]}}